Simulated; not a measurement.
{"formula": "RbCaPS4", "space_group": "P2_1/m", "property": "electric field gradients and quadrupole couplings", "method": {"name": "r²SCAN+rVV10", "program": "dft", "known_error": "In our tests on 74 crystals, 83 quadrupole couplings of various elements lay typically 10% from the measured ones, and within 25% four times in five, though small ones can be far off."}, "notes": ["The gradients are for atoms at rest. Vzz is the tensor's principal value of largest size. A coupling is the size of eQVzz/h, for the isotope's tabulated quadrupole moment Q (Stone, IAEA, INDC(NDS)-0833, 2021). A site's number counts its element's sites in the structure's order.", "The remaining notes are on the crystal's structure and ground state.", "The gap in r²SCAN+rVV10 is typically 20 to 30% too narrow, by our tests."], "values": {"sites": {"Rb": {"Vzz_1e21_V_per_m2": 3.0, "asymmetry": 0.52, "Vzz_axis": "at 60° to its shortest bond (to S)", "isotope": "87Rb", "quadrupole_coupling_size_MHz": 9.68, "highest_NQR_line_MHz": 5.06}, "Ca": {"Vzz_1e21_V_per_m2": 1.67, "asymmetry": 0.77, "isotope": "43Ca", "quadrupole_coupling_size_MHz": 1.65, "highest_NQR_line_MHz": 0.331}, "P": {"Vzz_1e21_V_per_m2": 0.21, "asymmetry": 0.13}, "S1": {"Vzz_1e21_V_per_m2": 17.9, "asymmetry": 0.03, "isotope": "33S", "quadrupole_coupling_size_MHz": 30.1, "highest_NQR_line_MHz": 15.1}, "S2": {"Vzz_1e21_V_per_m2": 18.5, "asymmetry": 0.09, "isotope": "33S", "quadrupole_coupling_size_MHz": 31.0, "highest_NQR_line_MHz": 15.5}, "S3": {"Vzz_1e21_V_per_m2": 18.0, "asymmetry": 0.03, "isotope": "33S", "quadrupole_coupling_size_MHz": 30.3, "highest_NQR_line_MHz": 15.1}}}, "structure": {"cell": {"a": 6.402, "b": 6.63, "c": 8.823, "beta": 108.35}, "sites": [["Rb", "2e", 0.2222, 0.25, 0.4311], ["Ca", "2e", 0.2673, 0.25, 0.9528], ["P", "2e", 0.703, 0.25, 0.821], ["S", "2e", 0.8904, 0.25, 0.0556], ["S", "2e", 0.8928, 0.25, 0.674], ["S", "4f", 0.5014, 0.5044, 0.2204]], "relaxed_in": "r²SCAN+rVV10", "starting_structure": "a calculated one from the Alexandria database"}, "ground_state": {"method": "r²SCAN+rVV10", "program": "dft", "energy_above_hull_meV_per_atom": 0, "magnetic_order": "none"}, "run_times": {"this_property": ["r²SCAN+rVV10 single point with electric field gradients (14 atoms, 120 k-points): 12 s on 16 vCPUs (Intel Xeon)."]}}